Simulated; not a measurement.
{"formula": "CaMoO4", "space_group": "I4_1/a", "property": "the gap and the moments in a hybrid functional", "method": {"name": "a hybrid functional, starting from the crystal as relaxed in r²SCAN", "program": "dft", "settings": {"hybrid": "r2SCANh"}, "run_in": "r²SCANh", "as_run": ["The DFT code calculated the crystal as relaxed in r²SCAN, with no atom moved, in r²SCANh, which has 10% exact exchange at every range, with the rest of exchange and correlation from r²SCAN."], "in_general": "Bands and any moments are made self-consistent in the hybrid from the ground state's magnetic order, with atoms held and without spin–orbit coupling. The less a crystal screens, the more exact exchange it needs. In our tests against 125 nonmagnetic solids' measured gaps, HSE06 was mostly nearer where PBE0 gave under 5 eV, which averaged 0.5 too wide. PBE0 was nearer above. Beyond 6.5 eV both fell short. The DFT code gives the levels and the moments, and our own scripts find the band edges among them."}, "notes": ["The DFT code calculated the crystal as relaxed in r²SCAN, with no atom moved, in r²SCANh, which has 10% exact exchange at every range, with the rest of exchange and correlation from r²SCAN."], "structure": {"origin_choice": 2, "cell": {"a": 5.226, "c": 11.383}, "sites": [["Ca", "4a", 0, 0.25, 0.125], ["Mo", "4b", 0, 0.25, 0.625], ["O", "16f", 0.1506, 0.0075, 0.7097]], "relaxed_in": "r²SCAN", "starting_structure": "a measured one from the Crystallography Open Database"}, "values": {"band_gap_by_r²SCANh_in_eV": 4.65}, "notes_on_the_results": {"notes": ["Band gap (r²SCANh): 4.65 eV, direct, at Γ. r²SCAN's own gap is 3.80 eV, and direct."]}, "run_times": {"this_calculation": ["r²SCANh single point with band energies (12 atoms, 32 k-points, bands at 2 k-points): 29 s on 16 vCPUs (AMD EPYC)."]}}